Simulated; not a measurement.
{"material": "MgY on GaN(000-1)", "family": "contacts to nitride semiconductors", "design": {"semiconductor": "GaN", "face": "(000-1)", "contact": "MgY"}, "name": "MgY on GaN(000-1)", "semiconductor": "GaN", "semiconductor_face": "(000-1)", "contact": "MgY", "contact_structure": "relaxed from COD 1539461", "contact_space_group": "Pm-3m", "spin": "none, so any magnetic order is left out", "terminating_element": null, "segregated_element": null, "method": "Periodic cells of alternating semiconductor and contact, each with two interfaces and its own orientation of the contact, which takes the strain. The learned potential PET-MAD chose each cell's endings and arrangement. Our DFT code then relaxed all but the semiconductor's middle in r²SCAN (PAW, 480 eV). A barrier joins r²SCAN's Fermi level to the bulk's HSE06 band edges through the electrostatic potential in that middle, with spin–orbit coupling in the valence edge. It is the named face's, and the interface energy is the mean of that face's and the opposite one's. The interface energy is against the bulk semiconductor and the strained contact, whose strain energy is the learned potential's, at the chemical potentials given, which are in the middle of any range that is left free, and against the pure element for any added atoms. That with no reservoir has each cell at the potentials that favour it least, of those that the two crystals allow. A relaxation has settled once its forces are under 0.12 eV/Å and the next step promises under 0.03 eV, or once they are under 0.35 eV/Å and two steps have gained under 0.03 eV.", "check_against_measurements": {"summary": "This method failed its comparison with measurements on such contacts. Against published electron barriers of 13 contacts on GaN and AlN, it was 1.16 eV off (root mean square), though studies of n-type and p-type layers differ by more than that among themselves. Within one study, the difference between two contacts was 1.00 eV off, which is worse than the 0.42 eV of predicting none. AlGaN₂, BN, most compounds and interface energies are unchecked. That comparison came before the search was made to favour stoichiometric faces, and a rerun of most of its cases was still worse than predicting none. The calculated gaps of GaN and AlN are 3.15 and 5.61 eV, against a measured 3.43 (Liu et al., MRS Proceedings) and 6.02 (Physical Review B 82, 075208, 2010). So these values are this method's, and aren't known to be a real contact's.", "properties": {}}, "notes": ["on this polar face the barrier is rough, as the potential's slope in the semiconductor's middle is followed in a straight line to the face", "every interface is clean and at 0 K; the search lets the outer 3 to 4 Å of each crystal mix, which for a reactive metal can take up most or all of the contact, as that may be only 11 Å thick", "the search is short and can miss the lowest arrangement, and the barriers have no image lowering or band bending", "the k-mesh is shifted to leave out the zone's centre, so states at a band's very edge aren't sampled; a negative barrier means that the Fermi level lies in the band, and its size is rough", "VASP supplied the band edges' small steps from the k-mesh to the true extrema, and the spin–orbit shift", "in choosing the cells, any more or less N than a stoichiometric face has was priced at whichever end of the semiconductor's range of chemical potentials favours it least", "the search could add or remove outer atoms, so the element that meets the contact needn't be the one that usually ends this face"], "caution": "Some of these results are doubtful; see the notes after them.", "electron_barrier_eV": 0.48, "hole_barrier_eV": 2.67, "hse06_band_gap_eV": 3.15, "interface_energy_J_per_m2": -1.16, "interface_energy_with_no_reservoir_J_per_m2": -0.55, "values_are": "means over the cells", "cells_without_a_result": 0, "barrier_standard_error_eV": 0.19, "barrier_standard_error_is": "from the 0.27 eV by which such a contact's cells usually scatter", "chemical_potentials_against_the_elements_eV": {"Ga": -0.65, "N": -0.65, "Mg": -0.13, "Y": -0.13}, "cells": [{"contact_face": "(111)", "contact_strains_percent": [2.3, 2.3], "area_angstrom2": 26.4, "formula": "Ga24Mg5N27Y6", "electron_barrier_eV": 0.44, "hole_barrier_eV": 2.72, "interface_energy_J_per_m2": -1.62, "rough_electron_barrier_at_the_opposite_face_eV": 1.6, "k_mesh": [6, 6, 1], "largest_force_eV_per_angstrom": 0.065, "relaxation_settled": true, "thickest_mixed_layer_angstrom": 3.4, "contact_atoms": 11, "contact_atoms_over_3.6_angstrom_from_the_semiconductors": 0, "structure_from_the_learned_potential": {"lattice_angstrom": [[4.783, 2.761, 0.0], [-4.783, 2.761, 0.0], [-1.968, 0.463, 32.757]], "species": ["N", "N", "Mg", "N", "Y", "Ga", "N", "N", "N", "Ga", "Ga", "Ga", "Ga", "Ga", "N", "N", "N", "Ga", "Ga", "Ga", "N", "N", "N", "Ga", "Ga", "Ga", "N", "N", "N", "Ga", "Ga", "Ga", "N", "N", "N", "Ga", "Ga", "Ga", "N", "N", "N", "Ga", "Ga", "Ga", "N", "N", "N", "Ga", "Ga", "Y", "N", "N", "N", "Mg", "Y", "Ga", "Mg", "Y", "Mg", "Y", "Mg", "Y"], "cartesian_positions_angstrom": [[-0.85, 3.941, -12.458], [-2.768, 1.611, -12.508], [0.47, 5.013, -11.339], [0.79, 1.342, -10.566], [-1.235, 2.3, -10.912], [1.257, 1.128, -8.641], [-1.847, 2.888, -8.893], [-0.186, 0.109, -7.583], [1.396, 2.851, -7.577], [-1.817, 1.276, -7.727], [-0.441, 3.668, -7.726], [-1.576, 2.751, -5.552], [0.007, 0.034, -5.532], [1.566, 2.735, -5.525], [-3.184, 3.677, -4.894], [3.173, 3.652, -4.876], [0.019, 3.71, -4.872], [-3.188, 3.682, -2.917], [3.188, 3.682, -2.917], [0.0, 3.682, -2.917], [-1.594, 2.761, -2.277], [0.0, 0.0, -2.277], [1.594, 2.761, -2.277], [-1.594, 2.761, -0.32], [0.0, 0.0, -0.32], [1.594, 2.761, -0.32], [-3.188, 3.682, 0.32], [3.188, 3.682, 0.32], [0.0, 3.682, 0.32], [-3.188, 3.682, 2.277], [3.188, 3.682, 2.277], [0.0, 3.682, 2.277], [-1.594, 2.761, 2.917], [0.0, 0.0, 2.917], [1.594, 2.761, 2.917], [-1.594, 2.765, 4.867], [0.002, 0.003, 4.865], [1.595, 2.764, 4.851], [-3.189, 3.691, 5.515], [3.183, 3.68, 5.511], [0.007, 3.681, 5.513], [3.145, 3.655, 7.445], [0.047, 3.662, 7.448], [1.59, 0.975, 7.451], [-1.592, 2.762, 8.05], [-0.003, 0.003, 8.063], [1.594, 2.766, 8.223], [-1.597, 2.758, 9.925], [4.774, 2.766, 9.947], [1.593, 2.767, 10.649], [-3.182, 3.251, 10.931], [-0.378, 3.906, 10.954], [-1.222, 1.136, 10.979], [-4.707, 2.81, 12.432], [-1.534, 2.792, 12.599], [1.015, 2.338, 14.101], [3.368, 2.388, 15.202], [-3.222, 2.334, 15.698], [-0.049, 2.33, 16.837], [3.204, 2.371, 18.486], [-3.294, 2.656, 18.876], [-0.07, 2.589, 20.313]]}, "structure_relaxed_in_r2scan": {"lattice_angstrom": [[4.783, 2.761, 0.0], [-4.783, 2.761, 0.0], [-2.58, 0.761, 32.264]], "species": ["N", "N", "Mg", "N", "Y", "Ga", "N", "N", "N", "Ga", "Ga", "Ga", "Ga", "Ga", "N", "N", "N", "Ga", "Ga", "Ga", "N", "N", "N", "Ga", "Ga", "Ga", "N", "N", "N", "Ga", "Ga", "Ga", "N", "N", "N", "Ga", "Ga", "Ga", "N", "N", "N", "Ga", "Ga", "Ga", "N", "N", "N", "Ga", "Ga", "Y", "N", "N", "N", "Mg", "Y", "Ga", "Mg", "Y", "Mg", "Y", "Mg", "Y"], "cartesian_positions_angstrom": [[0.024, 3.559, -12.071], [-1.906, 1.325, -12.111], [1.302, 4.502, -10.666], [1.564, 0.953, -10.176], [-0.407, 1.984, -10.451], [1.595, 0.942, -8.189], [-1.6, 2.777, -7.522], [-0.009, 0.053, -7.454], [1.546, 2.732, -7.405], [-1.694, 0.869, -8.093], [0.022, 3.77, -8.171], [-1.587, 2.763, -5.536], [0.005, 0.01, -5.511], [1.587, 2.749, -5.486], [-3.179, 3.67, -4.858], [3.189, 3.688, -4.868], [-0.006, 3.686, -4.866], [-3.188, 3.682, -2.917], [3.188, 3.682, -2.917], [0.0, 3.682, -2.917], [-1.594, 2.761, -2.277], [0.0, 0.0, -2.277], [1.594, 2.761, -2.277], [-1.594, 2.761, -0.32], [0.0, 0.0, -0.32], [1.594, 2.761, -0.32], [-3.188, 3.682, 0.32], [3.188, 3.682, 0.32], [0.0, 3.682, 0.32], [-3.188, 3.682, 2.277], [3.188, 3.682, 2.277], [0.0, 3.682, 2.277], [-1.594, 2.761, 2.917], [0.0, 0.0, 2.917], [1.594, 2.761, 2.917], [-1.594, 2.762, 4.872], [0.0, 0.0, 4.87], [1.594, 2.761, 4.855], [-3.189, 3.69, 5.511], [3.182, 3.678, 5.508], [0.007, 3.679, 5.509], [3.148, 3.655, 7.457], [0.043, 3.661, 7.457], [1.591, 0.969, 7.461], [-1.591, 2.76, 8.043], [-0.002, 0.001, 8.056], [1.593, 2.763, 8.22], [-1.598, 2.755, 9.934], [4.778, 2.765, 9.956], [1.59, 2.764, 10.673], [-3.179, 3.251, 10.915], [-0.374, 3.905, 10.937], [-1.231, 1.131, 10.943], [-4.695, 2.826, 12.446], [-1.51, 2.8, 12.623], [1.063, 2.208, 14.036], [3.349, 2.252, 15.277], [-3.185, 2.208, 15.634], [0.027, 2.24, 16.804], [3.484, 2.334, 18.547], [-3.086, 2.713, 18.799], [0.228, 2.584, 20.427]]}}, {"contact_face": "(100)", "contact_strains_percent": [2.3, -1.6], "area_angstrom2": 44.0, "formula": "Ga40Mg9N44Y13", "electron_barrier_eV": 0.53, "hole_barrier_eV": 2.62, "interface_energy_J_per_m2": -0.7, "rough_electron_barrier_at_the_opposite_face_eV": 0.64, "depth_of_the_deepest_atom_whose_bonding_differs_from_the_bulks_angstrom": 5.2, "k_mesh": [6, 4, 1], "largest_force_eV_per_angstrom": 0.063, "relaxation_settled": true, "thickest_mixed_layer_angstrom": 2.4, "contact_atoms": 22, "contact_atoms_over_3.6_angstrom_from_the_semiconductors": 11, "structure_from_the_learned_potential": {"lattice_angstrom": [[4.783, 2.761, 0.0], [-6.377, 5.523, 0.0], [4.644, -1.388, 36.428]], "species": ["Mg", "Mg", "Mg", "Y", "N", "N", "Y", "N", "Y", "Ga", "N", "N", "Y", "N", "Ga", "N", "Ga", "Ga", "N", "Ga", "Ga", "Ga", "Ga", "Ga", "Ga", "N", "N", "N", "N", "N", "Ga", "Ga", "Ga", "Ga", "Ga", "N", "N", "N", "N", "N", "Ga", "Ga", "Ga", "Ga", "Ga", "N", "N", "N", "N", "N", "Ga", "Ga", "Ga", "Ga", "Ga", "N", "N", "N", "N", "N", "Ga", "Ga", "Ga", "Ga", "Ga", "N", "N", "N", "N", "N", "Ga", "Ga", "Ga", "Ga", "Ga", "N", "N", "N", "N", "N", "Ga", "Ga", "Ga", "Ga", "Ga", "N", "N", "N", "N", "N", "Y", "Y", "Y", "N", "Mg", "Mg", "Mg", "Y", "Y", "Y", "Mg", "Mg", "Mg", "Y", "Y", "Y"], "cartesian_positions_angstrom": [[-1.15, 2.58, -13.881], [-0.416, 6.364, -13.81], [2.439, 1.794, -13.567], [-2.631, 4.449, -11.869], [-1.072, 2.736, -11.756], [0.07, 6.216, -11.867], [4.489, 3.352, -11.504], [2.474, 2.246, -11.39], [0.905, 3.986, -11.484], [-0.606, 6.206, -10.054], [-2.27, 5.182, -9.76], [-0.949, 8.093, -9.458], [-3.818, 6.83, -9.33], [0.889, 5.144, -9.375], [-2.48, 3.544, -8.816], [-1.19, 2.89, -7.582], [0.431, 4.142, -7.784], [3.722, 3.697, -7.566], [1.951, 2.876, -7.54], [-5.144, 4.931, -7.577], [-3.259, 5.497, -5.571], [-1.576, 2.841, -5.51], [0.007, 5.508, -5.662], [-0.006, -0.01, -5.426], [1.632, 2.737, -5.55], [-4.784, 6.455, -4.846], [-3.198, 3.68, -4.903], [-1.629, 6.4, -4.907], [3.181, 3.729, -4.884], [0.036, 3.665, -4.871], [-4.783, 6.443, -2.917], [-3.188, 3.682, -2.917], [-1.594, 6.443, -2.917], [3.188, 3.682, -2.917], [0.0, 3.682, -2.917], [-3.188, 5.522, -2.277], [-1.594, 2.761, -2.277], [0.0, 5.522, -2.277], [0.0, 0.0, -2.277], [1.594, 2.761, -2.277], [-3.188, 5.522, -0.32], [-1.594, 2.761, -0.32], [0.0, 5.522, -0.32], [0.0, 0.0, -0.32], [1.594, 2.761, -0.32], [-4.783, 6.443, 0.32], [-3.188, 3.682, 0.32], [-1.594, 6.443, 0.32], [3.188, 3.682, 0.32], [0.0, 3.682, 0.32], [-4.783, 6.443, 2.277], [-3.188, 3.682, 2.277], [-1.594, 6.443, 2.277], [3.188, 3.682, 2.277], [0.0, 3.682, 2.277], [-3.188, 5.522, 2.917], [-1.594, 2.761, 2.917], [0.0, 5.522, 2.917], [0.0, 0.0, 2.917], [1.594, 2.761, 2.917], [-3.185, 5.523, 4.862], [-1.594, 2.768, 4.862], [0.004, 5.528, 4.86], [-0.002, 0.001, 4.86], [1.593, 2.764, 4.86], [-4.784, 6.441, 5.506], [-3.188, 3.684, 5.523], [-1.59, 6.443, 5.515], [3.186, 3.686, 5.507], [0.0, 3.689, 5.514], [-4.79, 6.434, 7.44], [3.176, 3.685, 7.442], [-0.001, 3.696, 7.451], [-1.584, 6.444, 7.452], [-3.178, 3.693, 7.463], [4.764, 2.759, 8.094], [1.578, 2.752, 8.084], [-1.583, 2.764, 8.107], [-3.182, 5.54, 8.104], [0.013, 5.533, 8.137], [1.559, 2.668, 10.001], [4.684, 2.786, 10.016], [-1.559, 2.74, 10.034], [-3.184, 5.579, 10.03], [0.089, 5.572, 10.072], [3.104, 3.675, 10.723], [-4.828, 6.386, 10.728], [-3.102, 3.749, 10.77], [0.02, 3.695, 10.822], [-1.565, 6.454, 10.829], [-1.568, 4.594, 12.473], [-5.161, 4.917, 12.532], [1.684, 4.022, 12.553], [0.251, 5.624, 13.126], [-0.387, 2.051, 14.809], [-3.135, 6.882, 14.811], [0.856, 5.972, 14.992], [-1.641, 4.531, 16.786], [2.012, 3.557, 16.853], [-5.408, 5.447, 16.847], [0.74, 5.913, 18.646], [-0.408, 2.191, 18.676], [-2.988, 6.806, 18.678], [-1.665, 4.508, 20.57], [1.978, 3.583, 20.586], [-5.382, 5.438, 20.562]]}, "structure_relaxed_in_r2scan": {"lattice_angstrom": [[4.783, 2.761, 0.0], [-6.377, 5.523, 0.0], [4.755, -1.431, 36.254]], "species": ["Mg", "Mg", "Mg", "Y", "N", "N", "Y", "N", "Y", "Ga", "N", "N", "Y", "N", "Ga", "N", "Ga", "Ga", "N", "Ga", "Ga", "Ga", "Ga", "Ga", "Ga", "N", "N", "N", "N", "N", "Ga", "Ga", "Ga", "Ga", "Ga", "N", "N", "N", "N", "N", "Ga", "Ga", "Ga", "Ga", "Ga", "N", "N", "N", "N", "N", "Ga", "Ga", "Ga", "Ga", "Ga", "N", "N", "N", "N", "N", "Ga", "Ga", "Ga", "Ga", "Ga", "N", "N", "N", "N", "N", "Ga", "Ga", "Ga", "Ga", "Ga", "N", "N", "N", "N", "N", "Ga", "Ga", "Ga", "Ga", "Ga", "N", "N", "N", "N", "N", "Y", "Y", "Y", "N", "Mg", "Mg", "Mg", "Y", "Y", "Y", "Mg", "Mg", "Mg", "Y", "Y", "Y"], "cartesian_positions_angstrom": [[-1.28, 2.585, -13.765], [-0.586, 6.418, -13.675], [2.282, 1.82, -13.511], [-2.782, 4.487, -11.827], [-1.224, 2.762, -11.618], [-0.109, 6.365, -11.707], [4.324, 3.364, -11.44], [2.291, 2.26, -11.279], [0.762, 3.987, -11.492], [-0.763, 6.195, -9.937], [-2.405, 5.173, -9.688], [-1.288, 8.195, -9.25], [-3.961, 6.821, -9.27], [0.796, 5.148, -9.318], [-2.474, 3.475, -8.851], [-1.146, 2.797, -7.618], [0.456, 4.013, -7.82], [3.872, 3.569, -7.75], [2.013, 2.848, -7.519], [-5.078, 4.724, -7.483], [-3.226, 5.499, -5.538], [-1.548, 2.796, -5.56], [0.003, 5.504, -5.644], [-0.002, 0.017, -5.469], [1.68, 2.743, -5.552], [-4.768, 6.459, -4.84], [-3.167, 3.66, -4.907], [-1.613, 6.418, -4.874], [3.199, 3.727, -4.85], [0.05, 3.653, -4.884], [-4.783, 6.443, -2.917], [-3.188, 3.682, -2.917], [-1.594, 6.443, -2.917], [3.188, 3.682, -2.917], [0.0, 3.682, -2.917], [-3.188, 5.522, -2.277], [-1.594, 2.761, -2.277], [0.0, 5.522, -2.277], [0.0, 0.0, -2.277], [1.594, 2.761, -2.277], [-3.188, 5.522, -0.32], [-1.594, 2.761, -0.32], [0.0, 5.522, -0.32], [0.0, 0.0, -0.32], [1.594, 2.761, -0.32], [-4.783, 6.443, 0.32], [-3.188, 3.682, 0.32], [-1.594, 6.443, 0.32], [3.188, 3.682, 0.32], [0.0, 3.682, 0.32], [-4.783, 6.443, 2.277], [-3.188, 3.682, 2.277], [-1.594, 6.443, 2.277], [3.188, 3.682, 2.277], [0.0, 3.682, 2.277], [-3.188, 5.522, 2.917], [-1.594, 2.761, 2.917], [0.0, 5.522, 2.917], [0.0, 0.0, 2.917], [1.594, 2.761, 2.917], [-3.184, 5.523, 4.871], [-1.592, 2.765, 4.871], [0.006, 5.526, 4.868], [0.0, -0.0, 4.868], [1.594, 2.762, 4.869], [-4.782, 6.441, 5.503], [-3.184, 3.684, 5.515], [-1.587, 6.443, 5.507], [3.187, 3.683, 5.503], [0.003, 3.688, 5.507], [-4.786, 6.435, 7.454], [3.18, 3.682, 7.454], [0.006, 3.695, 7.46], [-1.579, 6.442, 7.46], [-3.173, 3.691, 7.474], [4.77, 2.758, 8.085], [1.584, 2.752, 8.082], [-1.576, 2.763, 8.089], [-3.176, 5.539, 8.088], [0.018, 5.532, 8.123], [1.563, 2.672, 10.025], [4.692, 2.78, 10.03], [-1.548, 2.742, 10.042], [-3.178, 5.576, 10.042], [0.088, 5.571, 10.089], [3.107, 3.677, 10.709], [-4.824, 6.377, 10.71], [-3.089, 3.744, 10.736], [0.027, 3.701, 10.799], [-1.558, 6.455, 10.802], [-1.567, 4.597, 12.508], [-5.19, 4.941, 12.585], [1.696, 4.035, 12.599], [0.234, 5.635, 13.135], [-0.41, 2.054, 14.823], [-3.201, 6.859, 14.823], [0.861, 5.994, 15.001], [-1.676, 4.528, 16.818], [2.004, 3.553, 16.884], [-5.451, 5.446, 16.888], [0.701, 5.909, 18.682], [-0.421, 2.198, 18.667], [-3.036, 6.787, 18.688], [-1.691, 4.495, 20.51], [1.97, 3.573, 20.535], [-5.439, 5.441, 20.547]]}}], "notes_on_the_results": {"notes": ["in cells 1 and 2 one or more of the contact's atoms have at least four N neighbours, as in their nitride, which the mixed layer's thickness can miss; the barrier is that of this reacted interface", "in cells 1 and 2 the two interfaces together hold much more N than the semiconductor's formula gives, as the search could add and remove atoms; a real contact with less N to draw on could have another barrier", "in cell 1 none of the contact's atoms is clear of the semiconductor's, so the Fermi level is the reacted layer's, which needn't be a metal", "in all of its cells the two crystals have mixed, so the interface isn't abrupt: the barrier there is that of the mixed layer found, and not of the contact's own crystal and face, and the interface energy includes the heat of that reaction, as far as this thin cell and short search let it go", "the search could add or remove atoms at the chemical potentials given, as if from a reservoir, and the interface energy includes what that gained; had the two crystals been their only source, with pure elements left over, the same cells would give −0.55 J/m², or less if those elements reacted in turn"]}, "run_times": ["structure search with the learned potential PET-MAD, 2 runs (62 to 106 atoms): 295 to 517 s each on 16 vCPUs (AMD EPYC, Intel Xeon).", "r²SCAN relaxation in our DFT code, 2 runs (62 to 106 atoms): 209 to 269 s each on 16 vCPUs (AMD EPYC).", "r²SCAN single point in our DFT code (62 atoms): 148 s on 16 vCPUs (AMD EPYC).", "r²SCAN single point in our DFT code (106 atoms): 345 s on 16 vCPUs (Intel Xeon)."]}